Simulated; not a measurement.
{"formula": "BiMg2O2(PO4)", "space_group": "Cmcm", "property": "surface energy and band edges", "of": {"face": "(1 1 0)", "termination": "MgO, with 2 O at 0.13 Å beneath it as cut"}, "method": {"name": "r²SCAN on a slab, with HSE06 for the band edges that are marked so", "program": "dft", "known_error": "In our tests on ten faces, ionisation energies were on average 0.4 eV off in HSE06 and 0.8 in r²SCAN, and up to 1.1 and 1.7 too low (MgO), and seven faces' affinities 0.3 and 0.4 eV off on average, and up to 0.9 and 1.2; the surface energy is untested."}, "notes": ["The band edges are the crystal's own, and leave out the face's states in the gap.", "The cut breaks 10.6 Mg–O (2.07 Å) bonds per nm², for the two new faces together.", "The slab is bare and stoichiometric. A learned potential (PET-OMat) chose its cut and starting positions, from which r²SCAN relaxed it, with its middle held. A reconstruction may have been missed.", "The remaining notes are on the crystal's structure and ground state.", "With spin–orbit coupling a gap in r²SCAN is usually too narrow, so it needn't be nearer the real one than the gap without."], "structure": {"cell": {"a": 7.802, "b": 11.938, "c": 5.285}, "sites": [["Bi", "4c", 0, 0.0969, 0.25], ["Mg", "8g", 0.1954, 0.4037, 0.25], ["P", "4c", 0, 0.698, 0.25], ["O", "8e", 0.1712, 0, 0], ["O", "8f", 0, 0.3764, 0.5079], ["O", "8g", 0.1622, 0.7691, 0.25]], "relaxed_in": "r²SCAN", "starting_structure": "a calculated one from the Materials Project", "slab": {"atoms": 60, "thickness_A": 19.6, "surface_cell": {"a": 5.28, "b": 7.13, "gamma": 90.0}}}, "values": {"surface_energy_J_per_m2": 1.05, "ionisation_energy_eV": 6.81, "electron_affinity_eV": 2.51, "ionisation_energy_hse06_eV": 7.39, "electron_affinity_hse06_eV": 2.31, "gap_at_face_eV": 2.98, "filled_surface_states_above_valence_top_eV": 0.9, "empty_surface_states_below_conduction_bottom_eV": 0.42, "tensile_surface_stress_averaged_over_directions_N_per_m": 0.1, "outer_atoms_move_out_from_slab_middle_A": {"O": 0.34, "Mg": -0.18}}, "ground_state": {"method": "r²SCAN", "program": "dft", "energy_above_hull_meV_per_atom": 0, "magnetic_order": "none"}, "notes_on_the_results": {"notes": ["The values leave out spin–orbit coupling, which takes the crystal's gap from 4.30 to 3.84 eV, and can move both band edges.", "The remaining notes are on the crystal's structure and ground state.", "Without spin–orbit coupling, a wide gap in r²SCAN of an oxide of Bi is typically within about 10% of the measured edge of absorption."]}, "run_times": {"this_property": ["The learned potential PET-OMat, first guess at the structure, which DFT may not use (20 atoms): 12 s on 4 vCPUs (AMD EPYC).", "The learned potential PET-OMat, screening and relaxations of candidate slabs, 3 runs (at most 128 atoms): from 2.5 min (1 face) to 15 min (14 faces) on 16 vCPUs (AMD EPYC), summing to 22 min.", "r²SCAN relaxation in a fixed cell, 8 runs (cell with vacuum): from 76 s (40 atoms, 12 k-points, 6 steps) to 20 min (120 atoms, 6 k-points, 8 steps) on 16 vCPUs, summing to 38 min.", "r²SCAN single point, 7 runs (cell with vacuum): from 16 s (40 atoms, 12 k-points) to 2.0 min (120 atoms, 6 k-points) on 16 vCPUs, summing to 5.7 min.", "r²SCAN single point, 8 runs: from 8 s (20 atoms, 54 k-points) to 78 s (40 atoms, 6 k-points, cell with vacuum) on 4 vCPUs (AMD EPYC), summing to 5.3 min.", "r²SCAN single point with band energies, 4 runs (cell with vacuum): from 36 s (60 atoms, 12 k-points, bands at 22 k-points) to 4.3 min (120 atoms, 6 k-points, bands at 17 k-points) on 16 vCPUs (AMD EPYC), summing to 7.3 min.", "r²SCAN single point with band energies (20 atoms, 36 k-points, bands at 1 k-point): 5 s on 4 vCPUs (AMD EPYC).", "HSE06 single point with band energies (20 atoms, 36 k-points, bands at 3 k-points): 84 s on 16 vCPUs (AMD EPYC).", "HSE06 single point, 4 runs (cell with vacuum): from 2.3 min (40 atoms, 6 k-points) to 27 min (80 atoms, 2 k-points) on 16 vCPUs, summing to 39 min.", "Together these used 31 vCPU-hours.", "These runs were for 4 cuts of its faces together."]}}